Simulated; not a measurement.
{"property": "formation energy and charge levels of a defect in a 2D semiconductor or insulator", "host": "monolayer SnS₂ (1T)", "formula": "SnS2", "defect": "an adatom of Bi", "symbol": "Bi_ad", "series": ["Adatoms on monolayer SnS₂, with what is put in changing", "Monolayers with Bi as an adatom, with the host changing"], "method": "Plane-wave PAW DFT in our DFT code, on a free-standing monolayer that repeats only in its plane, with no symmetry and no vibrations. r²SCAN+rVV10 made 101 rough relaxations in a cell of 36 sites at one k-point, from different sites, remade bonds, random moves and net spins, and from the lowest neutral shapes among 120 relaxations in the learned potential PET-MAD and in another. r²SCAN+rVV10 relaxed the lowest few at each charge in the main cell of 108 sites at Γ, and HSE06, which has no dispersion here, relaxed the lowest few of those, and each charge's shape at the next. r²SCAN+rVV10 also tried HSE06's lowest. rev-vdW-DF2 relaxed only r²SCAN+rVV10's lowest, or failing that HSE06's. Each of these three functionals has its own lattice, which is held. Forces were brought under 0.025 eV/Å. The charges from −2 to +2 were tried. The screened hybrid is a single point on HSE06's structure. It is r²SCAN with a share of exact exchange that follows the sheet's calculated screening, from 13% at short range to 100% at long range. Spin–orbit coupling is only in the values that name it, which are single points with any moment along the normal. Each listed charge's lowest state in the main cell was tested by our DFT code's search for lower electronic states. A charged cell is corrected to a lone defect by our own form of the dielectric-slab correction (after Komsa and others, Phys. Rev. X 4, 031044), with r²SCAN+rVV10's static polarisabilities and the far atoms' potentials.", "lab_check_and_known_error": "This kind missed its lab check for levels, sites and ionisation energies, and passed it for the type of doping. The levels were measured by tunnelling in Mo and W dichalcogenides on substrates, while these sheets are free, and are themselves uncertain by 0.1 to 0.35 eV. With spin–orbit shifts added, HSE06's one-electron levels missed 21 measured depths by 0.30 eV on average (14% of the gap, against a mark of 10%), mostly by being shallower, and ordered 87% of clearly different pairs rightly. Its charge transition levels missed 12 by 0.29 eV (15%), the screened hybrid's by 0.27 (14%), and both ordered only 55% rightly. HSE06 had the measured type of doping in 24 of 26 cases, and the site, shape or spin in 10 of 14, some of them measured on thicker crystals, and two hosts' ionisation energies missed by 3% on average. Before doubtful measurements were set aside those were 25 of 29, 10 of 15 and, for three hosts, 6%. No formation energy was checked against a measurement. In r²SCAN+rVV10, and mostly in Mo and W dichalcogenides, a cell about twice as large moved formation energies and levels by 0.02 eV on average (under 1% of the mean energy or gap), though a shallow carrier's can move by 0.2. In that functional VASP repeated 49 formation energies to 0.02 eV on average (0.7% of their mean size), and 99 levels to under 0.01 eV (0.3% of the gap). In 59 cases from across this kind, a search with three times the starts found an HSE06 state that was over 0.1 eV lower (4% of a typical gap) at 10 of 195 charges, by up to 0.85 eV, though at none in a Mo or W dichalcogenide.", "definitions": "A defect counts as named while its guests stay near their sites and no other atom leaves its own by most of a bond. Other defects of the same atoms, such as swaps, weren't searched in full. Charge transition levels are thermodynamic, between the lowest shapes and spins found at each charge, and include the weakly screened energy of charging a sheet in vacuum. Of the band gaps, only the screened hybrid's and G₀W₀'s have that energy too, so a level just beyond another method's edge (a negative depth) can be inside a free sheet's gap. The screened hybrid's depths can be a few tenths of an eV too large, as its gap is mostly wider than G₀W₀'s and lacks spin–orbit coupling. A substrate or a dielectric would narrow the gap, and make donors and acceptors shallower. A carrier spreads over the cell if its mean weight on the outer half of the atoms is over 60% of that on all. A charge that is only such a carrier isn't counted, and a method that doesn't hold a charge has no value for its levels. A defect that is positive at mid-gap acts as a donor, and one that is negative as an acceptor, while a neutral one may still be a deep trap. There two charges are given where a level lies within 0.1 eV, and a neutral defect's spread carrier counts as given up. The screening length is 2π times the in-plane polarisability. One-electron levels are Kohn–Sham eigenvalues above that method's valence band, aligned by the far atoms with no charge correction. They're among the ten bands on either side of the last filled one, less those that spread over the cell. Without spin or spin–orbit coupling each holds two electrons. HSE06's solid reservoirs have r²SCAN+rVV10's cells, which are scaled to its own minimum unless they hold layers, chains or molecules. In a limit that is rich in one of the host's elements, the monolayer sets the other's, and no further compound is considered. A method in which the monolayer is unstable against its elements has no such limits. Heights count from the bent sheet, and nearest atoms are in Å from the defect's middle, with z along the normal. Moments are Hirshfeld's. A small v is a vacancy.", "notes": ["Bi_ad(+2) ended with another shape in rev-vdW-DF2 than it started with.", "Bi_ad(-1) is counted, in r²SCAN+rVV10 and the runs that start from it, with another shape. There: One Bi lies 1.84 Å beyond the sheet's outer plane of atoms, bridging two atoms, with 2 S at 2.54 Å.", "At the charge -2, r²SCAN+rVV10 didn't hold a further electron at the defect.", "The charge +3 wasn't tried, and may be stable too."], "host_values": {"lattice_constants_Å": {"HSE06": [3.66], "r²SCAN+rVV10": [3.655], "rev-vdW-DF2": [3.683]}, "bonds_in_HSE06_Å": {"Sn–S": [2.56]}, "band_gap_eV": {"HSE06": 2.52, "screened hybrid": 3.58, "r²SCAN+rVV10": 1.95, "rev-vdW-DF2": 1.48, "r²SCAN+rVV10 with spin–orbit coupling": 1.96, "G₀W₀ from r²SCAN, on HSE06's structure": 3.38}, "valence_band_from_the_vacuum_eV": {"HSE06": -7.44, "screened hybrid": -8.03, "r²SCAN+rVV10": -7.11, "rev-vdW-DF2": -6.95, "r²SCAN+rVV10 with spin–orbit coupling": -7.11}, "static_screening_length_in_r²SCAN+rVV10_Å": 46.2, "carriers_trapped_by_the_perfect_sheet": {"about": "In the same cells and methods, the sheet with no defect was searched for a pair of holes or of electrons that traps itself, from joined atoms and broken bonds, and in HSE06 for a single carrier, from a few distortions. A positive depth means that they are lower trapped than in the band, and a negative one that the state is metastable. No barrier to trapping was calculated, and none of this was checked against a measurement.", "states": [{"carriers": "two holes", "structure_in_HSE06": "Of the host's atoms, these have drawn together: S–S from 3.66 to 2.11 Å. Of the host's atoms, these have drawn apart: S–Sn from 2.56 to 3.73 Å and S–Sn from 2.56 to 3.74 Å. The sheet bends by 0.2 Å across the cell.", "transition": "(+2/0)", "above_the_valence_band_eV": {"HSE06": 0.08, "screened hybrid": 0.51, "r²SCAN+rVV10": -0.37}}]}, "formation_energy_eV_per_formula_unit": {"HSE06": -1.36, "r²SCAN+rVV10": -1.38, "rev-vdW-DF2": -1.11}}, "formation_energy_when_neutral_eV": {"caution": "Some of these results are doubtful; see the notes after them.", "from solid Bi (R-3m)": {"HSE06": 1.73, "r²SCAN+rVV10": 1.63, "rev-vdW-DF2": 1.04}, "notes_on_the_results": {"caution": ["A carrier spreads over the cell, so this value depends on the cell's size. In r²SCAN+rVV10 it moves by +0.18 eV from Γ to the zone's boundary."]}}, "energy_released_as_the_free_neutral_atom_joins_the_sheet_eV": {"HSE06": 0.56, "r²SCAN+rVV10": 0.92, "rev-vdW-DF2": 1.74}, "charge_with_the_Fermi_level_at_mid_gap": {"HSE06": "+1", "screened hybrid": "+1", "r²SCAN+rVV10": "+1", "rev-vdW-DF2": "+1"}, "charges_stable_within_the_gap": {"HSE06": [2, 1, 0], "screened hybrid": [2, 1, 0, -1]}, "charge_transition_levels": [{"transition": "(+2/+1)", "from_the_vacuum_eV": {"HSE06": -6.88, "screened hybrid": -6.91, "r²SCAN+rVV10": -6.91, "rev-vdW-DF2": -7.02, "r²SCAN+rVV10 with spin–orbit coupling": -6.75}, "above_the_valence_band_eV": {"HSE06": 0.56, "screened hybrid": 1.11, "r²SCAN+rVV10": 0.2, "rev-vdW-DF2": -0.08, "r²SCAN+rVV10 with spin–orbit coupling": 0.36}, "below_the_conduction_band_eV": {"HSE06": 1.96, "screened hybrid": 2.47, "r²SCAN+rVV10": 1.75, "rev-vdW-DF2": 1.56, "r²SCAN+rVV10 with spin–orbit coupling": 1.59}}, {"transition": "(+1/0)", "caution": "Some of these results are doubtful; see the notes after them.", "from_the_vacuum_eV": {"HSE06": -5.39, "screened hybrid": -5.38, "r²SCAN+rVV10": -5.58, "rev-vdW-DF2": -5.86, "r²SCAN+rVV10 with spin–orbit coupling": -5.58}, "above_the_valence_band_eV": {"HSE06": 2.05, "screened hybrid": 2.65, "r²SCAN+rVV10": 1.53, "rev-vdW-DF2": 1.09, "r²SCAN+rVV10 with spin–orbit coupling": 1.53}, "below_the_conduction_band_eV": {"HSE06": 0.47, "screened hybrid": 0.94, "r²SCAN+rVV10": 0.42, "rev-vdW-DF2": 0.4, "r²SCAN+rVV10 with spin–orbit coupling": 0.43}, "notes_on_the_results": {"caution": ["A carrier spreads over the cell, so this is a shallow, band-like level whose depth is mostly set by the cell's size, above all in the screened hybrid. In r²SCAN+rVV10 it moves by +0.16 eV from Γ to the zone's boundary."]}}, {"transition": "(0/-1)", "caution": "Some of these results are doubtful; see the notes after them.", "from_the_vacuum_eV": {"HSE06": -4.88, "screened hybrid": -4.93, "r²SCAN+rVV10": -4.82, "rev-vdW-DF2": -5.09, "r²SCAN+rVV10 with spin–orbit coupling": -5.16}, "above_the_valence_band_eV": {"HSE06": 2.57, "screened hybrid": 3.09, "r²SCAN+rVV10": 2.29, "rev-vdW-DF2": 1.85, "r²SCAN+rVV10 with spin–orbit coupling": 1.95}, "below_the_conduction_band_eV": {"HSE06": -0.04, "screened hybrid": 0.49, "r²SCAN+rVV10": -0.34, "rev-vdW-DF2": -0.37, "r²SCAN+rVV10 with spin–orbit coupling": 0.01}, "notes_on_the_results": {"caution": ["A carrier spreads over the cell at one of the two charges, so this value depends on the cell's size. In r²SCAN+rVV10 it moves by +0.07 eV from Γ to the zone's boundary. At the charge -1, r²SCAN+rVV10 has another shape or spin than HSE06, and rev-vdW-DF2 starts from that. At the charge -1 the carrier is lower when spread over the cell in r²SCAN+rVV10, where a higher state that holds it is counted."]}}], "agreement_of_the_methods": "HSE06, r²SCAN+rVV10 and rev-vdW-DF2 agree on the sign of the formation energy from the elements, and span 0.69 eV, or 40% of the largest. HSE06, screened hybrid, r²SCAN+rVV10 and rev-vdW-DF2 agree on its charge at mid-gap. From the vacuum, the 4 functionals' (+2/+1) levels span 0.14 eV, or 6% of HSE06's gap. From the vacuum, the 4 functionals' (+1/0) levels span 0.48 eV, or 19% of HSE06's gap. From the vacuum, the 4 functionals' (0/-1) levels span 0.27 eV, or 11% of HSE06's gap.", "states": [{"charge": 2, "method": "HSE06", "net_spin_μB": 1, "structure": "One Bi lies 1.92 Å beyond the sheet's outer plane of atoms, bridging two atoms, with 2 S at 2.55 Å.", "largest_moments_μB": ["Bi 0.74", "S 0.06"], "Bader_charges_e": ["Bi +1.06"], "one_electron_levels_in_the_gap_eV": {"HSE06": ["0.73: up, filled, 57% on Bi, 36% on S, 6% on Sn", "2.31: up, empty, 62% on S, 32% on Sn, 7% on Bi", "2.12: down, empty, 46% on S, 33% on Bi, 20% on Sn", "2.36: down, empty, 62% on S, 32% on Sn, 6% on Bi"], "r²SCAN+rVV10 with spin–orbit coupling": ["0.53: filled", "1.27: empty", "1.74: empty", "1.78: empty"]}, "charge_correction_eV": 2.73, "nearest_atoms": ["Bi 0.00 0.00 3.43", "S 1.20 1.34 1.62", "S -0.56 -1.71 1.62", "S -2.45 1.41 1.57", "Sn 1.29 -0.75 -0.03"], "next_states_found": [{"higher_by_eV": {"HSE06": 0.45}, "net_spin_μB": 1, "structure": "One Bi lies 1.55 Å beyond the sheet's outer plane of atoms, in line with a site of Sn along the normal, with 3 S at 2.56 Å. The sheet bends by 0.1 Å across the cell."}]}, {"charge": 1, "method": "HSE06", "net_spin_μB": 0, "structure": "One Bi lies 0.84 Å beyond the sheet's outer plane of atoms, in line with a site of Sn along the normal, with 3 S at 2.69 Å and 1 Sn at 2.84 Å. Of the host's atoms, these have drawn apart: S–Sn from 2.56 to 3.47 Å (×2) and S–Sn from 2.56 to 3.48 Å.", "Bader_charges_e": ["Bi +1.06"], "one_electron_levels_in_the_gap_eV": {"HSE06": ["0.41: filled, 76% on S, 17% on Sn, 7% on Bi"], "r²SCAN+rVV10 with spin–orbit coupling": ["0.34 (×2): filled"]}, "charge_correction_eV": 0.69, "nearest_atoms": ["Bi 0.00 0.00 2.40", "S -2.28 -1.31 1.84", "S 2.28 -1.31 1.82", "S 0.00 2.63 1.84", "Sn 0.00 0.01 -0.44"], "next_states_found": [{"higher_by_eV": {"HSE06": 0.38}, "net_spin_μB": 0, "structure": "One Bi lies 1.91 Å beyond the sheet's outer plane of atoms, bridging two atoms, with 2 S at 2.56 Å."}, {"higher_by_eV": {"HSE06": 0.43}, "net_spin_μB": 2, "structure": "One Bi lies 2.54 Å beyond the sheet's outer plane of atoms, in line with a site of S along the normal, with 1 S at 2.54 Å."}]}, {"charge": 0, "method": "HSE06", "net_spin_μB": 1, "structure": "One Bi lies 0.84 Å beyond the sheet's outer plane of atoms, in line with a site of Sn along the normal, with 3 S at 2.65, 2.69 and 2.73 Å and 1 Sn at 2.84 Å. Of the host's atoms, these have drawn apart: S–Sn from 2.56 to 3.44 Å, S–Sn from 2.56 to 3.47 Å and S–Sn from 2.56 to 3.49 Å.", "Bader_charges_e": ["Bi +1.02"], "electrons_spread_over_the_cell": 1, "one_electron_levels_in_the_gap_eV": {"HSE06": ["0.45: up, filled, 75% on S, 17% on Sn, 7% on Bi", "0.46: down, filled, 76% on S, 17% on Sn, 7% on Bi"], "r²SCAN+rVV10 with spin–orbit coupling": ["0.40 (×2): filled"]}, "nearest_atoms": ["Bi 0.00 0.00 2.41", "S -2.26 -1.27 1.85", "S 2.31 -1.25 1.84", "S 0.04 2.66 1.82", "Sn 0.03 0.06 -0.42"], "next_states_found": [{"higher_by_eV": {"HSE06": 0.25}, "net_spin_μB": 1, "structure": "One Bi lies 1.87 Å beyond the sheet's outer plane of atoms, bridging two atoms, with 2 S at 2.55 Å."}, {"higher_by_eV": {"HSE06": 0.36}, "net_spin_μB": 1, "structure": "One Bi lies 1.77 Å beyond the sheet's outer plane of atoms, bridging two atoms, with 2 S at 2.53 Å."}]}, {"charge": -1, "method": "HSE06", "net_spin_μB": 0, "structure": "One S lies 0.79 Å outwards and 0.74 Å sideways from a site of S, with 1 Sn at 2.51 Å and 1 Bi at 2.53 Å. From it, that site's other neighbours are 2 Sn at 3.14 and 3.82 Å. One Bi lies 0.89 Å beyond the sheet's outer plane of atoms, in line with a site of Sn along the normal, with 3 S at 2.53, 2.65 and 2.89 Å and 1 Sn at 2.87 Å. Of the host's atoms, these have drawn apart: S–Sn from 2.56 to 3.09 Å, S–Sn from 2.56 to 3.37 Å and S–Sn from 2.56 to 3.58 Å. The sheet bends by 0.2 Å across the cell.", "Bader_charges_e": ["S -0.86", "Bi +1.00"], "one_electron_levels_in_the_gap_eV": {"HSE06": ["0.08: filled, 81% on S, 10% on Bi, 9% on Sn", "0.13: filled, 92% on S, 7% on Sn", "0.18: filled, 92% on S, 7% on Sn", "0.57: filled, 78% on S, 15% on Sn, 7% on Bi", "1.53: filled, 67% on S, 31% on Sn"], "r²SCAN+rVV10 with spin–orbit coupling": ["1.24 (×2): filled", "1.71 (×2): filled"]}, "charge_correction_eV": 0.52, "nearest_atoms": ["S 1.20 -0.41 2.40", "Bi -1.20 0.41 2.46", "Sn 0.50 -2.69 0.36", "Sn 2.47 0.41 0.39", "S -1.25 2.99 1.87", "Sn -1.31 0.23 -0.41", "S -3.63 -0.97 1.73", "S 4.41 -0.63 1.68", "S 0.64 1.47 -1.22", "S 2.45 2.67 1.62", "S 2.51 -1.53 -1.20", "S 2.49 -3.89 1.68", "S -1.68 -1.78 -1.64", "S -1.64 -3.96 1.64"], "next_states_found": [{"higher_by_eV": {"HSE06": 0.19}, "net_spin_μB": 0, "structure": "One Bi lies 1.77 Å beyond the sheet's outer plane of atoms, bridging two atoms, with 2 S at 2.53 Å."}, {"higher_by_eV": {"HSE06": 0.46}, "net_spin_μB": 2, "structure": "One Bi lies 2.20 Å beyond the sheet's outer plane of atoms, leaning from its nearest atom, with 1 S at 2.57 Å."}]}], "lowest_neutral_shapes_of_the_search": [{"method": "r²SCAN+rVV10, roughly, in the small cell", "above_the_lowest_eV": 0.0, "net_spin_μB": 1, "structure": "One Bi lies 0.83 Å beyond the sheet's outer plane of atoms, in line with a site of Sn along the normal, with 3 S at 2.62, 2.68 and 2.74 Å and 1 Sn at 2.86 Å. Of the host's atoms, these have drawn apart: S–Sn from 2.57 to 3.45 Å, S–Sn from 2.57 to 3.52 Å and S–Sn from 2.57 to 3.61 Å."}, {"method": "r²SCAN+rVV10, roughly, in the small cell", "above_the_lowest_eV": 0.04, "net_spin_μB": 1, "structure": "One Bi lies 1.91 Å beyond the sheet's outer plane of atoms, bridging two atoms, with 2 S at 2.54 and 2.59 Å."}, {"method": "r²SCAN+rVV10, roughly, in the small cell", "above_the_lowest_eV": 0.04, "net_spin_μB": 1, "structure": "One Bi lies 0.89 Å beyond the sheet's outer plane of atoms, in line with a site of Sn along the normal, with 3 S at 2.61 and 2.75 (×2) Å and 1 Sn at 2.85 Å. Of the host's atoms, these have drawn apart: S–Sn from 2.57 to 3.41 Å, S–Sn from 2.57 to 3.42 Å and S–Sn from 2.57 to 3.50 Å."}, {"method": "r²SCAN+rVV10, roughly, in the small cell", "above_the_lowest_eV": 0.07, "net_spin_μB": 1, "structure": "One Bi lies 2.37 Å beyond the sheet's outer plane of atoms, leaning from its nearest atom, with 1 S at 2.48 Å."}], "run_times": ["r²SCAN+rVV10 single point in our DFT code (36 atoms): 12 s on 4 vCPUs (AMD EPYC).", "r²SCAN+rVV10 rough relaxations of the search, up to eight in turn, in our DFT code, 22 runs (37 atoms): 45 to 2,498 s each on 4 vCPUs (AMD EPYC).", "relaxations with a learned potential, and not DFT (37 atoms): 11 s on one shared H100.", "relaxations with the learned potential PET-MAD, and not DFT (37 atoms): 98 s on 16 vCPUs (AMD EPYC).", "r²SCAN+rVV10 single point in our DFT code, 6 runs (108 to 109 atoms): 27 to 92 s each on 16 vCPUs (AMD EPYC).", "r²SCAN+rVV10 relaxation in our DFT code, 15 runs (109 atoms): 70 to 598 s each on 16 vCPUs (AMD EPYC, Intel Xeon).", "HSE06 single point in our DFT code (108 atoms): 14 s on one H100.", "HSE06 relaxation in our DFT code, 15 runs (109 atoms): 11 to 33 s each on one H200.", "HSE06 search for a lower electronic state in our DFT code, 4 runs (109 atoms): 25 to 39 s each on one H200.", "r²SCAN+rVV10 search for a lower electronic state in our DFT code, 4 runs (109 atoms): 109 to 226 s each on 16 vCPUs (AMD EPYC).", "screened hybrid single point in our DFT code (108 atoms): 26 s on one H200.", "screened hybrid single point with a search for a lower electronic state in our DFT code, 4 runs (109 atoms): 38 to 72 s each on one H200.", "rev-vdW-DF2 single point in our DFT code (108 atoms): 23 s on 16 vCPUs (AMD EPYC).", "rev-vdW-DF2 relaxation with a search for a lower electronic state in our DFT code, 4 runs (109 atoms): 80 to 336 s each on 16 vCPUs (AMD EPYC).", "r²SCAN+rVV10 spin–orbit single point in our DFT code (108 atoms): 13 s on one H200.", "r²SCAN+rVV10 spin–orbit single point with a search for a lower electronic state in our DFT code, 4 runs (109 atoms): 10 to 25 s each on one H200."]}